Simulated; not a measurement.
{"material": "amorphous SiO₂/largely crystalline HfO₂ with an oxide layer of 75% Li and 25% Ga", "family": "dipole layers between amorphous silica and largely crystalline hafnia", "design": {"dopant": "Li", "codopant": "Ga", "share": 25}, "added_cations_1e14_per_cm2": {"Ga": 1.81, "Li": 5.44}, "method": "Learned potentials made this structure. NEP89 quenched the two films, and PET-MAD relaxed them, and then, with every mass set to 25 u, melted the middle of the stack at 5000 K, held it at 3200 K for 4.5 ps, cooled it to 1400 K in 9 ps and then to 100 K, and relaxed it. r²SCAN at 500 eV (PAW, Γ point, dipole correction) then relaxed it for up to 12 steps, towards 0.12 eV/Å. Atoms tagged 0 stayed where the potentials put them, and those tagged 2 moved as one body. The undoped stacks' and crystalline oxides' values were calculated beforehand in the DFT code, with the same PAW files. A threshold shift is the vacuum step of a blank, which is the same stack with a layer of HfO₂, less this stack's.", "check_against_measurements": "This method missed its check: for six elements, differences between mean shifts were 0.32 V off, where 0.25 was allowed and predicting no change gives 0.44. That supports a large change's direction, and not its size. The other quantities are unchecked. No measured shift was compared for Ga. No measured shift was compared for Li.", "limits": "There is no silicon channel, gate metal or fixed charge, and the layer was put at the interface by hand. The potentials have no explicit long-range electrostatics. PET-MAD's energies favour large dipoles more than r²SCAN's do, so it probably exaggerates differences between layers. The slab's free faces can set its gap. The melt's height is fixed by an assumed volume for each oxide, which the added thickness mostly repeats.", "note": "This is one small glass. Its step scatters from glass to glass by 0.6 to 1.2 V, depending on the layer, so only the mean of many is a prediction. A state's shares are as the DFT code divides it among the atoms, and another division would give other shares.", "zero_of_the_shifts": "The blank only adds HfO₂ to HfO₂, which should shift nothing, yet its vacuum step lies 0.26 ± 0.05 V from that of the stack with no layer, for an unknown cause. So the zero of these shifts is unsure by about that much, and those from the blank were mostly more negative than the measured ones.", "threshold_shift_of_all_cells_V": {"mean": -0.715, "standard_error": 0.075, "cells": 126, "mean_from_the_stack_with_no_layer": -0.449}, "r2SCAN": {"vacuum_step_hafnia_less_silica_eV": -0.26, "slab_gap_eV": 4.26, "highest_filled_state_shares": {"O": 0.94, "Si": 0.0, "Hf": 0.03, "Li": 0.01, "Ga": 0.01}, "lowest_empty_state_shares": {"O": 0.54, "Si": 0.16, "Hf": 0.25, "Li": 0.03, "Ga": 0.02}, "threshold_shift_V": -1.581, "largest_force_left_eV_per_angstrom": 0.062, "dopants": {"Ga": {"effective_coordination_number": 4.26, "oxygen_bond_angstrom": 1.88, "share_of_its_oxygens_on_Si": 0.44, "share_of_its_oxygens_on_Hf": 0.78}, "Li": {"effective_coordination_number": 3.17, "oxygen_bond_angstrom": 1.995, "share_of_its_oxygens_on_Si": 0.47, "share_of_its_oxygens_on_Hf": 0.74}}, "Si_O_Si_bridges": 38, "oxygens_on_one_Si": 20, "O_O_bonds": 0}, "structure_from_the_learned_potentials": {"cell_angstrom": [10.5, 10.5, 28.0], "elements": "O Si O Si O O Si Si O Si O Si O O O O Si O O O O Si Si O O O Si O O O O O Si O O O O Si O O O O Si O O Si Si Si O O O Si O O Si O O O O O O Si Si O O O O O Si Si Si Si O Hf O O Hf O O O Hf Hf O O O Hf O Hf O Hf O O Hf O O O O Hf O O O O O Hf Hf O O Hf Hf O O Hf Hf O Hf O O Hf O O O O O O O O Hf O Hf O Hf O O O O O O Hf O O O Hf Hf Hf Li O Li Ga Li O O Li O Ga O Li O Li", "tags": "00111000011111000101011110011001010101110110101111110011011000000000001111222222211212111121222212111111212122222222212111122221112212121111211111111111111111", "positions_angstrom": [[10.264, 2.8, 5.593], [2.263, 7.018, 7.138], [0.34, 5.515, 15.904], [7.339, 9.646, 13.731], [3.589, 7.014, 11.287], [3.798, 2.827, 8.382], [10.419, 5.594, 7.633], [8.931, 3.667, 6.102], [3.517, 6.931, 6.134], [6.248, 4.066, 10.61], [4.616, 3.7, 10.929], [4.643, 2.564, 9.712], [2.09, 2.02, 13.141], [7.082, 0.586, 10.562], [2.628, 7.058, 8.718], [5.298, 7.05, 7.958], [6.586, 6.3, 8.55], [3.272, 10.003, 12.6], [7.691, 7.498, 8.616], [9.022, 6.796, 10.813], [1.378, 5.684, 6.954], [10.415, 9.9, 12.745], [2.564, 0.49, 13.66], [9.049, 2.335, 9.982], [0.255, 0.162, 11.306], [4.754, 1.205, 6.441], [3.985, 2.627, 6.778], [4.505, 1.066, 10.238], [0.688, 4.259, 13.315], [5.816, 10.239, 8.412], [1.142, 0.468, 6.223], [5.285, 9.078, 10.783], [9.658, 3.0, 8.663], [0.977, 10.391, 13.885], [2.437, 2.69, 6.23], [9.442, 6.252, 13.209], [10.167, 6.987, 8.41], [3.406, 9.36, 17.859], [6.215, 2.966, 9.343], [2.461, 0.107, 17.302], [7.506, 3.908, 5.316], [1.715, 8.675, 10.562], [5.684, 10.405, 10.07], [3.308, 9.922, 7.533], [6.531, 0.564, 13.614], [5.055, 7.336, 6.371], [0.519, 9.62, 10.078], [9.071, 7.591, 9.424], [6.448, 5.563, 10.029], [5.878, 5.306, 16.762], [9.501, 9.089, 9.784], [3.016, 7.62, 15.709], [1.452, 8.335, 6.629], [1.031, 9.946, 8.63], [2.287, 7.179, 10.366], [3.057, 6.13, 16.446], [5.306, 8.948, 6.147], [1.048, 6.311, 11.088], [6.428, 8.414, 13.188], [5.923, 6.235, 5.506], [10.247, 4.506, 8.815], [1.723, 9.815, 7.208], [6.281, 4.722, 6.077], [6.855, 5.044, 7.566], [4.933, 3.802, 6.149], [8.547, 2.899, 7.485], [9.44, 5.187, 6.412], [0.447, 2.175, 8.078], [0.943, 2.064, 6.508], [4.836, 10.209, 7.106], [10.221, 6.833, 11.931], [0.67, 2.706, 13.703], [1.512, 8.29, 15.888], [8.273, 1.748, 11.772], [0.658, 6.404, 22.621], [0.652, 8.845, 22.683], [9.407, 2.457, 22.26], [2.403, 6.453, 20.662], [4.153, 6.402, 22.619], [2.404, 1.205, 20.678], [2.403, 7.699, 22.251], [0.677, 4.021, 17.125], [7.198, 3.466, 11.759], [9.404, 9.178, 20.869], [3.623, 7.598, 14.225], [5.906, 2.457, 22.26], [7.911, 9.178, 15.167], [5.845, 1.39, 18.53], [7.416, 2.429, 15.323], [7.436, 3.843, 16.693], [5.901, 6.457, 20.662], [8.217, 5.061, 15.264], [0.657, 5.04, 21.144], [2.404, 3.923, 20.863], [7.655, 8.845, 22.684], [0.655, 3.602, 22.679], [7.46, 2.557, 18.547], [9.404, 7.701, 22.253], [7.641, 5.328, 18.916], [4.096, 5.572, 18.928], [0.556, 0.031, 19.068], [4.494, 3.436, 14.64], [0.626, 2.617, 18.785], [0.548, 9.494, 17.351], [4.154, 10.292, 21.16], [0.886, 5.41, 18.714], [9.407, 6.453, 20.666], [5.547, 1.579, 15.174], [7.656, 10.293, 21.163], [5.906, 3.928, 20.865], [7.656, 1.16, 22.637], [2.405, 2.455, 22.261], [0.654, 10.292, 21.161], [9.408, 3.923, 20.861], [7.658, 5.039, 21.142], [0.658, 1.158, 22.637], [4.153, 8.844, 22.681], [7.756, 9.448, 17.174], [4.156, 1.158, 22.636], [4.168, 2.307, 19.082], [9.33, 3.258, 17.215], [4.069, 8.537, 16.645], [9.522, 0.376, 16.953], [5.906, 9.182, 20.873], [7.658, 3.602, 22.675], [5.905, 1.209, 20.678], [5.904, 7.7, 22.251], [4.318, 10.11, 18.962], [4.419, 8.393, 12.5], [3.669, 0.74, 14.804], [4.154, 5.039, 21.144], [2.404, 9.178, 20.87], [7.712, 0.045, 18.974], [9.406, 1.204, 20.68], [6.14, 0.302, 16.751], [7.653, 6.405, 22.615], [8.763, 10.163, 12.888], [9.303, 1.622, 18.607], [6.674, 8.028, 17.93], [9.544, 8.221, 17.466], [4.154, 3.6, 22.677], [4.138, 4.308, 16.359], [2.396, 1.698, 18.634], [6.023, 6.322, 18.52], [9.261, 1.802, 15.53], [0.06, 8.323, 12.52], [7.433, 1.581, 8.852], [9.879, 4.978, 14.441], [7.67, 6.554, 14.089], [5.435, 2.777, 16.934], [0.489, 2.64, 15.312], [3.507, 3.454, 12.993], [9.793, 2.091, 13.009], [2.439, 6.422, 18.685], [2.25, 8.292, 18.418], [9.323, 6.588, 18.77], [2.579, 3.275, 17.163], [10.398, 7.242, 15.933]]}, "structure_after_r2SCAN": {"cell_angstrom": [10.5, 10.5, 28.0], "elements": "O Si O Si O O Si Si O Si O Si O O O O Si O O O O Si Si O O O Si O O O O O Si O O O O Si O O O O Si O O Si Si Si O O O Si O O Si O O O O O O Si Si O O O O O Si Si Si Si O Hf O O Hf O O O Hf Hf O O O Hf O Hf O Hf O O Hf O O O O Hf O O O O O Hf Hf O O Hf Hf O O Hf Hf O Hf O O Hf O O O O O O O O Hf O Hf O Hf O O O O O O Hf O O O Hf Hf Hf Li O Li Ga Li O O Li O Ga O Li O Li", "tags": "00111000011111000101011110011001010101110110101111110011011000000000001111222222211212111121222212111111212122222222212111122221112212121111211111111111111111", "positions_angstrom": [[10.264, 2.8, 5.593], [2.263, 7.018, 7.138], [0.508, 5.474, 15.716], [7.441, 9.647, 13.517], [3.653, 6.916, 11.208], [3.798, 2.827, 8.382], [10.419, 5.594, 7.633], [8.931, 3.667, 6.102], [3.517, 6.931, 6.134], [6.254, 4.064, 10.61], [4.617, 3.697, 10.92], [4.65, 2.559, 9.707], [2.176, 2.009, 12.93], [7.091, 0.568, 10.525], [2.628, 7.058, 8.718], [5.298, 7.05, 7.958], [6.586, 6.3, 8.55], [3.315, 9.931, 12.535], [7.691, 7.498, 8.616], [9.042, 6.8, 10.827], [1.378, 5.684, 6.954], [10.524, 9.954, 12.675], [2.664, 0.513, 13.535], [9.025, 2.33, 9.97], [0.415, 0.194, 11.255], [4.754, 1.205, 6.441], [3.985, 2.627, 6.778], [4.513, 1.067, 10.245], [0.676, 4.22, 13.067], [5.816, 10.239, 8.412], [1.142, 0.468, 6.223], [5.267, 9.038, 10.665], [9.658, 3.0, 8.663], [1.07, 10.438, 13.839], [2.437, 2.69, 6.23], [9.566, 6.371, 13.242], [10.167, 6.987, 8.41], [3.552, 9.296, 17.586], [6.22, 2.965, 9.339], [2.616, 0.046, 17.031], [7.506, 3.908, 5.316], [1.834, 8.677, 10.527], [5.686, 10.403, 10.048], [3.308, 9.922, 7.533], [6.737, 0.64, 13.359], [5.055, 7.336, 6.371], [0.598, 9.592, 10.085], [9.078, 7.593, 9.432], [6.45, 5.562, 10.025], [6.018, 5.317, 16.495], [9.564, 9.07, 9.823], [3.129, 7.535, 15.502], [1.452, 8.335, 6.629], [1.031, 9.946, 8.63], [2.33, 7.156, 10.346], [3.144, 6.083, 16.309], [5.306, 8.948, 6.147], [1.071, 6.331, 11.047], [6.457, 8.472, 13.011], [5.923, 6.235, 5.506], [10.247, 4.506, 8.815], [1.723, 9.815, 7.208], [6.281, 4.722, 6.077], [6.855, 5.044, 7.566], [4.933, 3.802, 6.149], [8.547, 2.899, 7.485], [9.44, 5.187, 6.412], [0.447, 2.175, 8.078], [0.943, 2.064, 6.508], [4.836, 10.209, 7.106], [10.278, 6.887, 11.907], [0.753, 2.68, 13.503], [1.648, 8.238, 15.607], [8.22, 1.716, 11.809], [0.832, 6.312, 22.338], [0.827, 8.754, 22.4], [9.582, 2.366, 21.977], [2.578, 6.362, 20.38], [4.328, 6.311, 22.337], [2.579, 1.114, 20.396], [2.578, 7.608, 21.969], [0.838, 3.957, 16.908], [7.188, 3.467, 11.767], [9.579, 9.086, 20.587], [3.74, 7.393, 14.034], [6.081, 2.366, 21.978], [8.018, 9.121, 14.921], [6.012, 1.326, 18.281], [7.564, 2.457, 15.112], [7.582, 3.846, 16.565], [6.076, 6.366, 20.379], [8.356, 5.055, 15.147], [0.831, 4.949, 20.862], [2.579, 3.832, 20.58], [7.83, 8.754, 22.402], [0.83, 3.511, 22.396], [7.628, 2.485, 18.333], [9.579, 7.61, 21.97], [7.792, 5.244, 18.568], [4.27, 5.481, 18.648], [0.701, -0.047, 18.773], [4.641, 3.465, 14.433], [0.794, 2.548, 18.55], [0.682, 9.472, 17.037], [4.329, 10.201, 20.878], [1.035, 5.354, 18.491], [9.582, 6.362, 20.383], [5.713, 1.639, 14.974], [7.831, 10.202, 20.88], [6.081, 3.837, 20.583], [7.831, 1.069, 22.355], [2.58, 2.364, 21.978], [0.829, 10.201, 20.878], [9.583, 3.832, 20.578], [7.833, 4.948, 20.859], [0.833, 1.067, 22.354], [4.328, 8.752, 22.398], [7.913, 9.401, 16.925], [4.331, 1.066, 22.353], [4.337, 2.23, 18.835], [9.489, 3.199, 16.982], [4.212, 8.483, 16.36], [9.672, 0.35, 16.657], [6.081, 9.09, 20.59], [7.833, 3.511, 22.392], [6.08, 1.118, 20.396], [6.079, 7.608, 21.969], [4.482, 10.033, 18.679], [4.462, 8.336, 12.382], [3.817, 0.806, 14.615], [4.329, 4.948, 20.861], [2.578, 9.087, 20.587], [7.883, -0.027, 18.701], [9.58, 1.113, 20.397], [6.303, 0.289, 16.478], [7.828, 6.314, 22.333], [8.859, 10.13, 12.702], [9.478, 1.559, 18.349], [6.81, 8.0, 17.668], [9.692, 8.183, 17.157], [4.329, 3.509, 22.394], [4.288, 4.296, 16.164], [2.569, 1.636, 18.369], [6.178, 6.29, 18.258], [9.404, 1.831, 15.324], [0.187, 8.378, 12.442], [7.491, 1.575, 8.888], [9.986, 4.945, 14.302], [7.791, 6.606, 14.129], [5.595, 2.781, 16.737], [0.676, 2.639, 15.116], [3.626, 3.47, 12.799], [9.852, 2.004, 12.93], [2.605, 6.351, 18.4], [2.414, 8.223, 18.144], [9.582, 6.487, 18.466], [2.748, 3.22, 16.941], [10.544, 7.21, 15.608]]}, "run_times": ["melt and quench of 2 cells with the learned potential PET-MAD, 64 runs (158 atoms): 2,067 to 6,569 s each on 4 vCPUs (AMD EPYC, Intel Xeon).", "r²SCAN relaxation, 126 runs (158 atoms): 96 to 869 s each on 16 vCPUs (AMD EPYC, Intel Xeon).", "HSE06 single point, 4 runs (158 atoms): 362 to 880 s each on 16 vCPUs (AMD EPYC, Intel Xeon)."]}